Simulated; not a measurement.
{"title": "Selective deposition: Ru(tmm)(CO)₃ [tricarbonyl(trimethylenemethane)ruthenium] on a layer of the inhibitor aniline on bare Pt(111)", "layer": {"each_molecule_binds_by": "aniline → aniline*", "molecules_in_the_full_cell": 3, "molecules_per_nm2": 1.8, "note": "The layer is taken as given here, whether or not it would form and last at a process's temperature."}, "notation": "A star marks what is bound to the surface, and an inhibitor's group is written as its formula in square brackets.", "series": [{"series": "Selective deposition: Ru(tmm)(CO)₃ [tricarbonyl(trimethylenemethane)ruthenium] on a layer of aniline on each surface", "what_changes": "the surface"}, {"series": "Selective deposition: each precursor on a layer of aniline on bare Pt(111)", "what_changes": "the precursor"}, {"series": "Selective deposition: Ru(tmm)(CO)₃ [tricarbonyl(trimethylenemethane)ruthenium] on a layer of each inhibitor on bare Pt(111)", "what_changes": "the inhibitor"}], "method": {"slab": "The slab was cut from the bulk crystal, with 4 atomic layers. The lowest 2 are held at the bulk's places. Its pattern was then repeated in a wider cell. Learned potentials proposed the layer's packing. For this record DFT relaxed all but the 50 held atoms of the slab's 142 (Pt₁₀₀C₁₈H₂₁N₃), in a periodic cell of 13.88 by 13.88 Å at 120° (1.67 nm²) that is 27.5 Å high. Those atoms and that height are the full layer's.", "dft": "Plane-wave PAW DFT, with a cutoff of 570 eV (around which the plane waves fade out), a 2×2 mesh of k-points shifted from Γ by 0.5 and 0.5 of a step, Gaussian smearing of 0.2 eV and a dipole correction. Each gas is one molecule in a box, at the same cutoff. Structures were converged on r²SCAN+rVV10's own forces, to 0.05 eV/Å, or at worst 0.1, unless a doubt says otherwise, by our optimiser, in which a learned potential only chooses the next point. Each energy is then a single point with a search for lower electronic states, magnetic ones included. The values in optB88-vdW and rev-vdW-DF2 are such single points on r²SCAN+rVV10's structures, and not those methods' own minima or saddles.", "search": "The structures were proposed by the potential PET-MAD (PET-MAD-S 1.6, learned from r²SCAN without spin), with D3(BJ) added. For binding, the whole precursor was dropped on the layer from up to 32 starts, and the lowest were briefly annealed with the layer. A reaction's own start counts as bound too, unless the potential's way in to it has a hump that would hinder it. A lower start behind such a hump is noted, or listed as a reaction if it binds by over 1.8 eV. Each search's energies count from the lowest, in DFT, of a few forms of the layer alone, among them any lower one that it had itself made. These reactions were searched, unless a note says otherwise: the sort that is fastest on the clean face and up to two others, at the roomiest places that the layer leaves, and the likeliest of a few sorts of attack on the inhibitor. For each, the precursor was lowered into the layer from up to 32 starts, held with its bonds half made, and annealed. The lowest structures were climbed to saddles, or scanned along those bonds. Where the top was low, the precursor was also drawn back out by stages, to look for a higher point on its way in. DFT then converged the best path's top and its products, but didn't follow the path between them. A saddle has a negative curvature in DFT along the reacting bonds, and may have soft unstable motions besides. Where none was reached, the top is a structure that springs held, without the springs' energy, which can lie above or below the true saddle. Where the way in has a top too, the values are for the one whose free energy at 500 K is estimated to be higher, and each rate takes whichever is higher by its own method and temperature. Where DFT's top came out low enough for the way in to matter, that way was searched again, and its hump is given if DFT has it over 0.1 eV above the top. A second learned potential also annealed some of the best structures, and its structure is used where DFT found that clearly lower. Where that had lowered a saddle much, its products were also relaxed from there, and are given if they're clearly lower. A lower pose or path, or another reaction altogether, may exist.", "states": "All of these are r²SCAN+rVV10's, unless a key names another method. An atom's number is its place in the cell, and a bonded neighbour is any atom within about 1.3 times the sum of the covalent radii, which at a saddle can be a mere contact. Energies count from the surface before the step, with any arriving gas far away. The dipole is the whole cell's, and is positive where its positive end is on top. The room above a site is the mean distance to the inhibitors' nearest heavy atom from points 1.5, 3 and 4.5 Å above it, each counted up to 6 Å. Positions are those of the precursor and the atoms that hold it, with the vacuum along +z.", "rates": "Rates are by transition-state theory, from each named method's energies on r²SCAN+rVV10's structures, with a value for each temperature. The spread is the range of the methods' logarithms. rev-vdW-DF2 and optB88-vdW are close kin, so their agreement shows little. Gases are ideal, with their translation, rigid rotation, symmetry number and spin. Estimated vibrations come from a rule of ours, which turns a gas's rigid motions into soft vibrations and is fitted to calculated ones, so their prefactors are only typical ones. On 919 calculated states, most of them outside that fit, it misses the free energy's thermal part by 12% on average (about 13-fold in a rate at 280 °C), and by far more with bulky ligands, so it's shifted to match a like calculated state where there is one. For a bulky precursor that is bonded or reacting on an insulator's layer, that shift instead comes from fits of ours to how tightly its structure is held, made on about 4,000 calculated states. With each face left out in turn, they miss those states' thermal part by 5% on average (about threefold in a rate at 250 °C). They're less sure in the most crowded states, and at a top that is no saddle. On a conductor's layer the same fits are used, and are less sure, since they were made on insulators. They're corrected there by half of their mean miss on the clean face, for that precursor or else for others. Every site is taken to cover 0.2 nm², to match the calculated one, to ignore its neighbours and to trap each molecule that strikes it while it's empty. Desorption follows from that by detailed balance. “At once” marks a constant over kT/h, about 10¹³ s⁻¹, where this theory fails and no spread is given. A reaction's rate is how fast an unreacted site is converted for good, if that were its only reaction. A product can fall back until its by-product leaves, or until a further step uses it up, which is assumed to take a second. Only the time that a site spends unreacted is counted, so a rate can exceed that step's. An H atom that splits off an arriving molecule on a metal is assumed not to return. The rate includes the wait for a molecule, so it can't exceed the collisions, and methods that all reach that limit may still differ on the barrier. Tunnelling, other conformers and a weakly bound molecule's free gliding are left out, so the spread isn't the whole error. These are single steps on an ideal face, and not rates of growth. An unbonded top on the way in has a loose molecule's estimate, plus 0.14 eV at 500 K, which is the mean excess of six such tops' own vibrations on oxides."}, "known_errors": ["This method's transition states missed our check against measurements: r²SCAN+rVV10 put 18 of 19, mostly of small molecules on silicon and metals, lower against the gas than experiments do, and was off by 0.38 eV on average (76% of their mean size, or 3.7 decades in a rate at 250 °C), and rev-vdW-DF2 by 0.30 eV (59%). A second check judged r²SCAN+rVV10's mean errors by pass marks that we fixed beforehand. Its measurements are mostly of small molecules, and its desorptions mostly of weakly bound ones, near 200 K. The 55 free-energy barriers to desorption from metals were 22% off, mostly too high, which passes, but is no better than guessing one value for all (rev-vdW-DF2 was 30% off, mostly too low, and misses). Without Au and Ag r²SCAN+rVV10's error is 32%, which would miss. The 31 on bare oxides and graphite were 18% off, which passes (rev-vdW-DF2 was 29% off, and misses). The 20 prefactors of desorption were 1.5 decades off, mostly too high, which only just passes, but is no better than guessing one value for all. The 16 free-energy barriers to a first reaction on metals were 26% off, mostly too low, which misses (rev-vdW-DF2 was 26% off, mostly too low, and misses). The 14 free-energy barriers to a layer's decomposition on metals were 51% off, mostly too high, which misses, and is no better than guessing one value for all (rev-vdW-DF2 was 50% off, and misses). The worst was four times too high, in a perfect layer that left its fragments no free site, and 3 more layers gave no value. The 10 chances that a precursor reacts at a collision were 4.2 decades off, too high in 8, which misses, and is no better than guessing one value for all (rev-vdW-DF2 was 4.0 decades off, too high in 8, and misses). About half of those references are our estimates from the dose that saturates a face, whereas the calculation is for its best site. The 12 chances that H₂ or CH₄ reacts at a collision with a metal were 1.6 decades off, too high in 12, which passes (rev-vdW-DF2 was 1.0 decades off, too high in 10, and passes). The 43 full layers' densities were 27% off, which misses. On metals the outcome was right for 42 of 43 molecules that react on heating, and 18 of 27 that leave whole, which misses. Another 5 of its slowest cases hadn't ended. No rate was checked for a precursor of Mo, Ru or Hf, on a native oxide, or for any precursor on a layer.", "The layer is one packing in a small periodic cell, on an ideal slab, and a missing molecule repeats in every cell. A real layer has a range of gaps, and boundaries and dirt, and can spread aside to make room. A co-reactant can also change it, as by hydrolysing a silane's remaining ligands. So these numbers don't say whether a real film grows. No barrier in a layer has been checked against a measurement.", "Forty cases on layers were searched again, from another seed and with twice the effort. In r²SCAN+rVV10, 76 bound states moved by 0.06 eV on average (5% of the binding), and three were lower by 0.2 to 0.9 eV. 126 reactions' tops moved by 0.15 eV (13% of their mean distance from the gas's level): 12 were lower by 0.2 to 1.3 eV, and 14 higher by 0.2 to 1.0. So the fastest rate at 250 °C moved over a hundredfold on 17 of 75 faces. Both searches share their potentials and their rules for sites, and can miss the same path.", "Outside the rates, energies are electronic ones, extrapolated to no smearing, with no zero-point, thermal or entropy terms and no spin–orbit coupling. They hold for this slab and coverage, and the slab's size wasn't varied for this case.", "These are calculated steps on ideal slabs, and no forecast of whether or where a film grows, even where the methods agree. A rule that we built on such steps called 22 of 50 published cases of selective deposition rightly (44%), where always saying “no selectivity” gets 25."], "on_the_full_layer": {"the_layer_alone": {"room_above_the_roomiest_site_Å": 3.3, "work_function_eV": 3.66, "dipole_e_Å": 2.0}, "binding": {"doubts": ["Some of these results are doubtful; see the notes after them."], "value": {"quantity": "adsorption energy of the whole precursor, which is negative where it binds", "eV": {"r²SCAN+rVV10": -0.76, "optB88-vdW": -0.79, "rev-vdW-DF2": -0.57}, "agreement": "The slab's 3 methods with dispersion agree on the sign, and span 0.22 eV, or 29% of r²SCAN+rVV10's value."}, "held_by": "no bond or hydrogen bond, going by distances", "shortest_distances_Å": {"its H to the face's Pt": 2.77}, "height_of_its_Ru_above_the_undisturbed_layer's_highest_heavy_atom_Å": 2.3, "bader_charge_of_the_bound_molecule_e": -0.04, "notes_on_the_results": {"doubts": ["The whole precursor also has a lower state between the inhibitors. In r²SCAN+rVV10 it lies at -1.62 eV from the gas, and a held structure on that way in at -0.19. The rates don't wait in it, and so may be too high where it's cool."]}}, "reactions": [{"sort": "scission of its Ru–CO bond", "equation": "Ru(tmm)(CO)₃ → Ru(tmm)(CO)₂* + CO*"}, {"sort": "scission of one of its C–H bonds", "equation": "Ru(tmm)(CO)₃ → C₇H₅O₃Ru* + H*, by C–H scission"}, {"sort": "an attack at a lone pair of the inhibitor's N", "equation": "[C₆H₇N]* + Ru(tmm)(CO)₃ → [C₆H₇N]Ru(tmm)(CO)₂* + CO"}], "rates": {"celsius": [150, 250, 350], "gas_pressure_Pa": 10, "log10_collisions_with_a_site_per_second": [4.2, 4.2, 4.1], "the_whole_molecule": {"vibrations": "estimated", "entropy_of_adsorption_J_per_mol_K_at_250_C_and_1_bar": -184, "desorption": {"log10_prefactor_per_second_at_250_C": 17.6, "arrhenius_activation_energy_eV_at_250_C": {"r²SCAN+rVV10": 0.64, "optB88-vdW": 0.67}, "log10_rate_constant_per_second": {"r²SCAN+rVV10": [9.9, 11.3, 12.3], "rev-vdW-DF2": [12.1, "at once", "at once"], "optB88-vdW": [9.5, 11.1, 12.1], "spread": [2.6, null, null]}}, "log10_share_of_sites_taken_if_it_did_not_react": {"r²SCAN+rVV10": [-5.6, -7.2, -8.2], "rev-vdW-DF2": [-7.9, -9.0, -9.8], "optB88-vdW": [-5.3, -6.9, -8.0], "spread": [2.6, 2.1, 1.8]}}, "reactions": [{"equation": "Ru(tmm)(CO)₃ → Ru(tmm)(CO)₂* + CO*"}, {"equation": "Ru(tmm)(CO)₃ → C₇H₅O₃Ru* + H*, by C–H scission"}, {"equation": "[C₆H₇N]* + Ru(tmm)(CO)₃ → [C₆H₇N]Ru(tmm)(CO)₂* + CO, where the inhibitor's group is in square brackets", "vibrations": "estimated", "over_its_transition_state_from_the_bound_molecule": {"log10_prefactor_per_second_at_250_C": 10.4, "arrhenius_activation_energy_eV_at_250_C": {"r²SCAN+rVV10": 0.32, "rev-vdW-DF2": 0.54, "optB88-vdW": 0.65}, "log10_rate_constant_per_second": {"r²SCAN+rVV10": [6.6, 7.4, 7.9], "rev-vdW-DF2": [4.1, 5.3, 6.1], "optB88-vdW": [2.7, 4.2, 5.2], "spread": [3.9, 3.2, 2.7]}}, "log10_reverse_rate_constant_per_second": {"r²SCAN+rVV10": [-5.0, -2.0, 0.0], "rev-vdW-DF2": [-6.6, -3.3, -1.1], "optB88-vdW": [-7.0, -3.7, -1.4], "spread": [2.0, 1.7, 1.4]}, "log10_chance_that_a_colliding_molecule_reacts_before_it_leaves": {"r²SCAN+rVV10": [-3.2, -4.0, -4.7], "rev-vdW-DF2": [-8.1, -7.9, -7.8], "optB88-vdW": [-6.8, -6.9, -6.9], "spread": [4.9, 3.9, 3.1]}, "log10_rate_per_site_per_second_if_it_were_the_only_reaction": {"r²SCAN+rVV10": [1.0, 0.2, -0.6], "rev-vdW-DF2": [-3.9, -3.7, -3.7], "optB88-vdW": [-2.6, -2.7, -2.8], "spread": [4.9, 3.9, 3.1]}}]}}, "on_the_layer_with_one_molecule_missing": {"the_layer_alone": {"room_above_the_roomiest_site_Å": 5.9, "work_function_eV": 4.1, "dipole_e_Å": 1.59}, "binding": {"value": {"quantity": "adsorption energy of the whole precursor, which is negative where it binds", "eV": {"r²SCAN+rVV10": -3.96, "optB88-vdW": -3.41, "rev-vdW-DF2": -3.32}, "agreement": "The slab's 3 methods with dispersion agree on the sign, and span 0.64 eV, or 16% of r²SCAN+rVV10's value."}, "held_by": "bonding of its C to the face's Pt, bonding of its Ru to the face's Pt and hydrogen bonding of its O to an inhibitor's H", "shortest_distances_Å": {"its Ru to the face's Pt": 2.57, "its C to the face's Pt": 1.99}, "height_of_its_Ru_above_the_undisturbed_layer's_highest_heavy_atom_Å": -0.8, "bader_charge_of_the_bound_molecule_e": -0.3}, "reactions": [{"sort": "scission of its Ru–CO bond", "equation": "Ru(tmm)(CO)₃ → Ru(tmm)(CO)₂* + CO*", "outcome": "DFT converged a saddle, which in the learned potential leads from the whole precursor to the products. On the way in between the inhibitors, the potential found no hump that lay above both its own top of the reaction and a level 1.1 eV under the gas.", "values": [{"quantity": "energy of the saddle, from the layer and the gas apart", "eV": {"r²SCAN+rVV10": -3.72, "optB88-vdW": -3.13, "rev-vdW-DF2": -3.05}, "agreement": "The slab's 3 methods with dispersion agree on the sign, and span 0.67 eV, or 18% of r²SCAN+rVV10's value."}, {"quantity": "barrier, from the bound precursor to the saddle", "eV": {"r²SCAN+rVV10": 0.24, "optB88-vdW": 0.28, "rev-vdW-DF2": 0.27}, "agreement": "The slab's 3 methods with dispersion span 0.04 eV, or 17% of r²SCAN+rVV10's value."}, {"quantity": "that top less the same reaction's on the clean face, each from its own reactants apart, in its own cell and at its own best site, which needn't be the same one", "eV": {"r²SCAN+rVV10": -0.03, "optB88-vdW": -0.1, "rev-vdW-DF2": -0.05}, "agreement": "The slab's 3 methods with dispersion agree on the sign, and span 0.07 eV."}, {"quantity": "reaction energy with all the products on the surface, from the layer and the gas apart", "eV": {"r²SCAN+rVV10": -4.17, "optB88-vdW": -3.52, "rev-vdW-DF2": -3.46}, "agreement": "The slab's 3 methods with dispersion agree on the sign, and span 0.71 eV, or 17% of r²SCAN+rVV10's value."}], "states": [{"state": "the reaction's top", "energy_eV": -3.72, "lengths_Å": {"Ru129–C142": 2.7, "Ru129–Pt79": 2.62, "C142–Pt97": 1.86}, "height_of_its_Ru_above_the_undisturbed_layer's_highest_heavy_atom_Å": -0.8, "bonded_neighbours_Å": {"Pt79": "Ru129 2.62, 9 Pt at 2.69 to 2.95", "Pt97": "C142 1.86, 9 Pt at 2.77 to 3.03", "Ru129": "C140 1.82, C144 1.92, C130 2.26, Pt77 2.58, Pt79 2.62, Pt80 2.81", "C142": "O143 1.16, Pt97 1.86"}, "bader_charges_e": {"Pt79": -0.17, "Pt97": 0.11, "Ru129": 0.69, "C142": 1.01}, "work_function_eV": 4.17, "dipole_e_Å": 1.53}, {"state": "the products on the surface", "energy_eV": -4.17, "lengths_Å": {"Ru129–C142": 4.14, "Ru129–Pt79": 2.62, "C142–Pt97": 1.98}, "height_of_its_Ru_above_the_undisturbed_layer's_highest_heavy_atom_Å": -0.8, "bonded_neighbours_Å": {"Pt79": "Ru129 2.62, 9 Pt at 2.72 to 2.87", "Pt97": "C142 1.98, 9 Pt at 2.75 to 3.01", "Ru129": "C140 1.82, C144 1.89, C130 2.23, Pt77 2.61, Pt79 2.62, Pt80 2.78", "C142": "O143 1.19, Pt97 1.98, Pt93 1.98"}, "bader_charges_e": {"Pt79": -0.18, "Pt97": 0.03, "Ru129": 0.7, "C142": 0.92}, "work_function_eV": 4.2, "dipole_e_Å": 1.5}], "positions_Å": {"the reaction's top": "Pt77 1.38 4.06 12.73; Pt79 2.89 1.52 12.73; Pt80 4.17 4.03 12.97; Pt82 4.19 -0.83 12.99; Pt83 5.63 1.56 13.00; Pt97 0.10 1.61 13.09; Ru129 2.37 2.96 14.85; C130 3.33 1.50 16.29; C131 4.25 0.84 15.46; C132 5.54 1.45 15.09; C133 4.04 -0.56 15.05; H134 2.52 0.90 16.70; H135 3.75 2.25 16.96; H136 6.37 0.79 15.32; H137 5.69 2.44 15.52; H138 4.87 -1.18 15.40; H139 3.09 -0.95 15.40; C140 1.44 3.97 16.05; O141 0.83 4.74 16.68; C142 0.11 1.49 14.95; O143 -0.27 1.17 15.99; C144 3.86 4.17 15.00; O145 4.47 4.87 15.75"}}], "not_searched": ["No further reaction was searched, since in the learned potential the precursor reacts freely with the face itself."], "note_on_the_rates": "The bound precursor hardly leaves at these temperatures, so its metal is taken up however slowly it then reacts.", "rates": {"celsius": [150, 250, 350], "gas_pressure_Pa": 10, "log10_collisions_with_a_site_per_second": [4.2, 4.2, 4.1], "the_whole_molecule": {"vibrations": "estimated", "entropy_of_adsorption_J_per_mol_K_at_250_C_and_1_bar": -209, "desorption": {"log10_prefactor_per_second_at_250_C": 18.9, "arrhenius_activation_energy_eV_at_250_C": {"r²SCAN+rVV10": 3.87, "rev-vdW-DF2": 3.24, "optB88-vdW": 3.32}, "log10_rate_constant_per_second": {"r²SCAN+rVV10": [-27.3, -18.5, -12.5], "rev-vdW-DF2": [-19.7, -12.3, -7.3], "optB88-vdW": [-20.7, -13.1, -8.0], "spread": [7.6, 6.2, 5.2]}}, "log10_share_of_sites_taken_if_it_did_not_react": {"r²SCAN+rVV10": [0.0, 0.0, 0.0], "rev-vdW-DF2": [0.0, 0.0, 0.0], "optB88-vdW": [0.0, 0.0, 0.0], "spread": [0.0, 0.0, 0.0]}}, "reactions": [{"equation": "Ru(tmm)(CO)₃ → Ru(tmm)(CO)₂* + CO*", "note": "By r²SCAN+rVV10 at 150 °C its product mostly falls back, so its rate rests on the assumed further step, and would be higher if that is quicker, as when its parts move apart on the metal or one of them desorbs.", "vibrations": "estimated", "over_its_transition_state_from_the_bound_molecule": {"log10_prefactor_per_second_at_250_C": 13.2, "arrhenius_activation_energy_eV_at_250_C": {"r²SCAN+rVV10": 0.21, "rev-vdW-DF2": 0.25, "optB88-vdW": 0.26}, "log10_rate_constant_per_second": {"r²SCAN+rVV10": [10.7, 11.1, 11.5], "rev-vdW-DF2": [10.2, 10.8, 11.2], "optB88-vdW": [10.2, 10.7, 11.1], "spread": [0.5, 0.4, 0.4]}}, "log10_reverse_rate_constant_per_second": {"r²SCAN+rVV10": [7.9, 8.8, 9.5], "rev-vdW-DF2": [8.2, 9.1, 9.7], "optB88-vdW": [8.4, 9.3, 9.9], "spread": [0.5, 0.5, 0.4]}, "log10_rate_of_first_reaching_its_product_per_site_per_second": {"r²SCAN+rVV10": [4.2, 4.2, 4.1], "rev-vdW-DF2": [4.2, 4.2, 4.1], "optB88-vdW": [4.2, 4.2, 4.1], "spread": [0.0, 0.0, 0.0]}, "log10_rate_per_site_per_second": {"r²SCAN+rVV10": [2.8, 2.3, 2.0], "rev-vdW-DF2": [2.0, 1.7, 1.4], "optB88-vdW": [1.7, 1.5, 1.3], "spread": [1.1, 0.8, 0.7]}}]}}, "run_times": ["annealing of the layer with the learned potential PET-MAD and D3(BJ), 2 runs (128 to 142 atoms): 347 to 363 s each on 16 vCPUs (Intel Xeon).", "search for the precursor's poses on the layer with the learned potential PET-MAD and D3(BJ), 2 runs (145 to 159 atoms): 637 to 758 s each on 16 vCPUs (Intel Xeon).", "search for the precursor's reaction in the layer with the learned potential PET-MAD and D3(BJ), 4 runs (145 to 159 atoms): 2,224 to 3,881 s each on 16 vCPUs (AMD EPYC, Intel Xeon).", "r²SCAN+rVV10 relaxation of a molecule in the DFT code, with the learned potential PET-MAD choosing the steps, 2 runs (2 to 17 atoms): 12 to 77 s each on 8 vCPUs (AMD EPYC).", "r²SCAN+rVV10 single point of a molecule in the DFT code, with a search for lower electronic states, 2 runs (2 to 17 atoms): 19 to 88 s each on 8 vCPUs (AMD EPYC).", "r²SCAN+rVV10 relaxation, with the learned potential PET-MAD choosing the steps, 21 runs (128 to 159 atoms): 98 to 1,722 s each on 16 vCPUs (AMD EPYC, Intel Xeon).", "anneals by molecular dynamics, and relaxations with a learned potential, and not DFT, 9 runs (145 to 159 atoms): 97 to 184 s each on one shared H100.", "a run of the DFT code that needed more memory, 11 runs (157 to 159 atoms): 798 to 4,664 s each on 16 vCPUs (AMD EPYC, Intel Xeon).", "r²SCAN+rVV10 single point, with a search for lower electronic states, 9 runs (157 to 159 atoms): 1,113 to 3,727 s each on 32 vCPUs (AMD EPYC, Intel Xeon).", "r²SCAN+rVV10 single point, with a search for lower electronic states, 9 runs (128 to 159 atoms): 1,891 to 10,103 s each on 16 vCPUs (AMD EPYC, Intel Xeon).", "r²SCAN+rVV10 held relaxation, with the learned potential PET-MAD choosing the steps, 2 runs (159 atoms): 1,245 to 1,373 s each on 16 vCPUs (Intel Xeon).", "r²SCAN+rVV10 search for a saddle in the DFT code, with the learned potential PET-MAD choosing the steps, 7 runs (145 to 159 atoms): 648 to 6,067 s each on 16 vCPUs (AMD EPYC, Intel Xeon).", "rev-vdW-DF2 single point, with a search for lower electronic states, 17 runs (128 to 159 atoms): 993 to 5,249 s each on 16 vCPUs (AMD EPYC, Intel Xeon).", "optB88-vdW single point, with a search for lower electronic states, 15 runs (128 to 159 atoms): 1,001 to 4,575 s each on 16 vCPUs (AMD EPYC, Intel Xeon).", "rev-vdW-DF2 single point of a molecule in the DFT code, with a search for lower electronic states, 2 runs (2 to 17 atoms): 11 to 53 s each on 8 vCPUs (AMD EPYC, Intel Xeon).", "optB88-vdW single point of a molecule in the DFT code, with a search for lower electronic states, 2 runs (2 to 17 atoms): 10 to 62 s each on 8 vCPUs (AMD EPYC, Intel Xeon).", "optB88-vdW single point, with a search for lower electronic states, 2 runs (157 to 159 atoms): 520 to 1,672 s each on 32 vCPUs (AMD EPYC, Intel Xeon).", "search for the precursor's way in between the inhibitors with the learned potential PET-MAD and D3(BJ) (159 atoms): 1,004 s on 16 vCPUs (AMD EPYC)."]}